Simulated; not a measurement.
{"formula": "ZnInGaO4", "crystal": "ordered InGaZnO4", "space_group": "R3m", "property": "how much a point defect lowers the lattice thermal conductivity", "of": {"defect": "Ce on In's site", "site": "3a (0, 0, 0.2153)", "charge": 1, "unpaired_electrons": 0, "guest's_distance_from_that_site_in_r²SCAN_Å": 0.05, "masses_amu": {"Ce": 140.1, "In": 114.8}, "1e20_per_cm3_as_percent_of_the_atoms": 0.12}, "series": ["Defects on In's site in ordered InGaZnO4, at a charge of +1, as scatterers of heat", "Ce on In's site in ordered InGaZnO4, at each charge, as a scatterer of heat", "Ce on In's site in different crystals, at a charge of +1, as a scatterer of heat"], "method": {"programs": "VASP 6.6.1 for the forces, phono3py 4.13 for three-phonon scattering and the Boltzmann equation, FourPhonon 1.3 for four-phonon scattering, and our own scripts for the sum over the three lowest branches, isotope scattering (by Tamura's formula), relaxations, force constants and T-matrix", "steps": ["The defect's spin and starting structure were taken from a separate search of ours in VASP, among several structures.", "It was relaxed in r²SCAN in supercells of 63 and 175 sites, and from r²SCAN's structure in HSE06 and in PBEsol in 63, each at that method's own lattice constants, in a uniform background charge. Its distances and stretching constants are given for the large supercell in r²SCAN, and for the small one in the other two.", "In each of those, force constants were calculated for the guest and its first neighbours, and for any far-moved or spin-bearing atoms and their neighbours, by moves of ±0.02 Å, with symmetry used for equivalent atoms. In r²SCAN's small supercell that was done for the nearest 14 atoms, out to about the second neighbours, and every method takes the outer ones' part from there. HSE06 and PBEsol take the change from the small supercell to the large one from r²SCAN. Further out, to about 9 Å, the change in the force constants comes from the defect's strain and the pure crystal's third-order constants.", "Each phonon's rate of scattering is the T-matrix's, which holds to all orders for one defect in an endless crystal (after Mingo and others, 2010). It's averaged over the defect's orientations, multiplied by the concentration, and added to the phonon's other rates. A rate that is given for a frequency is a weighted mean over the phonons within about 12% of it, each scaled to it as the fourth power (or within about 20% and as the square, for the pure crystal's). So near a sharp resonance it can be far from the rate at that very frequency. Mass and bonds interfere, so their separate parts don't add up to the whole. A resonance here is a frequency at which one scattering channel's phase shift rises through an odd multiple of π/2, where that channel scatters as strongly as it can. It may be sharp or very broad, and is counted only if the shift goes on by at least 0.1π before it falls back. The shifts are found with the crystal's spectrum smoothed over about 0.2% of its highest frequency, so a resonance that needs a sharper feature of that spectrum, such as a flat band's edge, isn't counted. In 200 tests on coarser grids of frequencies and wavevectors, 96% gave the same result within 3%. In the others the lowest resonance moved by up to 60%, or was found on only one grid.", "The pure crystal was relaxed in each method, at 0 K and with no thermal expansion. HSE06's was relaxed in r²SCAN with the hybrid's change in the forces and stress added, as found in a supercell of 63 atoms.", "Its harmonic force constants come from moving each atom by ±0.02 Å, in r²SCAN in a supercell of 224 atoms. HSE06's and PBEsol's are those, plus the method's own difference from r²SCAN in 63 atoms. Each supercell has one k-point, away from Γ, and a cutoff of 420 eV. The dipoles' long-range part has VASP's Born charges in PBEsol, and the electronic permittivity in r²SCAN from our DFT code. It's multiplied by 1.07 in HSE06 and 0.89 in PBEsol, as fitted to their distant force constants.", "Its third- and fourth-order constants were fitted to the forces in small, randomly shaken supercells, in r²SCAN and in PBEsol. HSE06 has no fit of its own. It takes r²SCAN's, with the third order multiplied by 0.97, the ratio of the two methods' cubic forces in one shaken supercell.", "The conductivity is the lattice's alone, with three-phonon, four-phonon and natural isotope scattering, and is a mean over directions unless one is named. Relaxation times were summed over a mesh of 4,761 wavevectors, except in the three lowest branches, which our own script summed over 6,000 distinct ones that crowd towards Γ. There the three- and four-phonon rates are interpolated, with the three-phonon ones near Γ calculated on meshes two and four times as fine. For longer waves than were calculated, both are taken to fall as the square of the frequency. What the full solution of the Boltzmann equation adds to the relaxation times' result was taken from a mesh of 729 wavevectors, and the tunnelling between branches was added."], "known_error": "This method missed our pass mark against measurements at 300 K. For 11 impurities that give few free carriers, r²SCAN's added thermal resistivity is typically off by a factor of 1.6, either way, where the mark was 1.5. The worst three are off by 2.5 to 3, and the conductivity itself typically by 22%. Of 21 pairs of their samples that differ clearly, 15 are in the right order. A twelfth impurity gave no result. No oxide is in that check. It's much worse for dopants that give free carriers. For five in Si, 3C-SiC and GaN, the measured added resistivity is typically four times r²SCAN's, and can be far more, probably because the carriers' own scattering is left out. So these values aren't those of a crystal with that many free carriers. The change in the force constants is cut off beyond the nearest atoms, in every method alike. Against r²SCAN's own forces for a frozen sound wave, on ten dopants, that put the bonds' part of the scattering off by about 10% in the middle of the acoustic band, and by a typical factor of 1.5 (2.7 at worst) at the lowest frequencies tested, either way. Against published calculations of 12 defects, r²SCAN's added resistivity is within 40% for nine. For three shallow dopants it's about two to four times smaller than theirs, which we haven't explained."}, "results": {"r²SCAN": {"mean_conductivity_at_300_K_without_free_carriers_W_per_m_K": {"pure": 24.6, "1e17 per cm³": 24.6, "1e18 per cm³": 24.6, "1e19 per cm³": 24.4, "1e20 per cm³": 22.8, "1e21 per cm³": 16.6}, "defects_per_cm3_that_lower_it_by": {"a tenth": 1.4e+20, "half": "over 1e21"}, "with_1e20_defects_per_cm3": {"fall_at_300_K_percent": 7.7, "added_thermal_resistivity_at_300_K_m_K_per_kW": 3.4, "conductivity_at_300_K_with_part_of_the_scattering_W_per_m_K": {"the change of mass alone": 24.3, "the change of the bonds alone": 23.3}, "other_conductivities_W_per_m_K": {"across c, at 300 K": {"pure": 27.8, "with_defects": 25.5}, "along c, at 300 K": {"pure": 18.2, "with_defects": 17.2}, "at 200 K": {"pure": 43.5, "with_defects": 38.3}, "at 400 K": {"pure": 17.2, "with_defects": 16.3}, "at 600 K": {"pure": 10.6, "with_defects": 10.2}, "with boundaries that limit free paths to 20 nm, at 300 K": {"pure": 5.76, "with_defects": 5.37}, "with boundaries that limit free paths to 100 nm, at 300 K": {"pure": 10.4, "with_defects": 9.41}, "with boundaries that limit free paths to 1000 nm, at 300 K": {"pure": 17.0, "with_defects": 15.3}}, "below_which_half_of_the_heat_is_carried_by_relaxation_times_at_300_K": {"frequency_THz": {"pure": 1.7}, "free_path_nm": {"pure": 180}}, "mean_scattering_rates_of_phonons_at_300_K_per_ns": {"0.5 THz": {"by_the_defects": 0.01, "by_their_mass_alone": 0.00078, "by_their_bonds_alone": 0.0095, "in_the_pure_crystal": 1.8}, "1 THz": {"by_the_defects": 0.16, "by_their_mass_alone": 0.013, "by_their_bonds_alone": 0.13, "in_the_pure_crystal": 8.0}, "1.5 THz": {"by_the_defects": 0.92, "by_their_mass_alone": 0.079, "by_their_bonds_alone": 0.67, "in_the_pure_crystal": 21}, "2 THz": {"by_the_defects": 10, "by_their_mass_alone": 0.31, "by_their_bonds_alone": 2.5, "in_the_pure_crystal": 37}, "3 THz": {"by_the_defects": 37, "by_their_mass_alone": 6.3, "by_their_bonds_alone": 33, "in_the_pure_crystal": 130}, "4 THz": {"by_the_defects": 46, "by_their_mass_alone": 6.0, "by_their_bonds_alone": 36, "in_the_pure_crystal": 170}}}, "the_guest's_neighbours": [{"to": "6 O", "distance_Å": 2.27, "stretching_constant_eV_per_Å2": 5.0}], "In's_neighbours_in_the_pure_crystal": [{"to": "6 O", "distance_Å": 2.19, "stretching_constant_eV_per_Å2": 4.3}], "principal_stiffnesses_against_moving_that_atom_alone_eV_per_Å2": {"Ce": [11.4, 22.0, 22.0], "In in the pure crystal": [10.3, 19.5, 19.5]}}, "HSE06": {"mean_conductivity_at_300_K_without_free_carriers_W_per_m_K": {"pure": 25.5, "1e17 per cm³": 25.5, "1e18 per cm³": 25.5, "1e19 per cm³": 25.2, "1e20 per cm³": 23.4, "1e21 per cm³": 16.8}, "defects_per_cm3_that_lower_it_by": {"a tenth": 1.3e+20, "half": "over 1e21"}, "with_1e20_defects_per_cm3": {"fall_at_300_K_percent": 8.4, "added_thermal_resistivity_at_300_K_m_K_per_kW": 3.6, "conductivity_at_300_K_with_part_of_the_scattering_W_per_m_K": {"the change of mass alone": 25.2, "the change of the bonds alone": 24.0}, "other_conductivities_W_per_m_K": {"across c, at 300 K": {"pure": 28.7, "with_defects": 26.0}, "along c, at 300 K": {"pure": 19.1, "with_defects": 18.0}, "at 200 K": {"pure": 44.8, "with_defects": 39.0}, "at 400 K": {"pure": 17.8, "with_defects": 16.7}, "at 600 K": {"pure": 11.0, "with_defects": 10.6}, "with boundaries that limit free paths to 20 nm, at 300 K": {"pure": 5.88, "with_defects": 5.43}, "with boundaries that limit free paths to 100 nm, at 300 K": {"pure": 10.7, "with_defects": 9.53}, "with boundaries that limit free paths to 1000 nm, at 300 K": {"pure": 17.4, "with_defects": 15.5}}, "below_which_half_of_the_heat_is_carried_by_relaxation_times_at_300_K": {"frequency_THz": {"pure": 1.7}, "free_path_nm": {"pure": 180}}, "mean_scattering_rates_of_phonons_at_300_K_per_ns": {"0.5 THz": {"by_the_defects": 0.01, "by_their_mass_alone": 0.00074, "by_their_bonds_alone": 0.0093, "in_the_pure_crystal": 1.7}, "1 THz": {"by_the_defects": 0.15, "by_their_mass_alone": 0.012, "by_their_bonds_alone": 0.13, "in_the_pure_crystal": 8.2}, "1.5 THz": {"by_the_defects": 0.91, "by_their_mass_alone": 0.076, "by_their_bonds_alone": 0.68, "in_the_pure_crystal": 20}, "2 THz": {"by_the_defects": 8.5, "by_their_mass_alone": 0.29, "by_their_bonds_alone": 2.4, "in_the_pure_crystal": 35}, "3 THz": {"by_the_defects": 45, "by_their_mass_alone": 8.9, "by_their_bonds_alone": 42, "in_the_pure_crystal": 120}, "4 THz": {"by_the_defects": 52, "by_their_mass_alone": 5.9, "by_their_bonds_alone": 43, "in_the_pure_crystal": 170}}}, "the_guest's_neighbours": [{"to": "3 O", "distance_Å": 2.24, "stretching_constant_eV_per_Å2": 5.1}, {"to": "3 O", "distance_Å": 2.25, "stretching_constant_eV_per_Å2": 4.7}], "In's_neighbours_in_the_pure_crystal": [{"to": "6 O", "distance_Å": 2.19, "stretching_constant_eV_per_Å2": 4.1}], "principal_stiffnesses_against_moving_that_atom_alone_eV_per_Å2": {"Ce": [11.7, 22.5, 22.6], "In in the pure crystal": [10.3, 19.5, 19.5]}}, "PBEsol": {"mean_conductivity_at_300_K_without_free_carriers_W_per_m_K": {"pure": 23.3, "1e17 per cm³": 23.3, "1e18 per cm³": 23.3, "1e19 per cm³": 23.1, "1e20 per cm³": 21.6, "1e21 per cm³": 15.6}, "defects_per_cm3_that_lower_it_by": {"a tenth": 1.4e+20, "half": "over 1e21"}, "with_1e20_defects_per_cm3": {"fall_at_300_K_percent": 7.5, "added_thermal_resistivity_at_300_K_m_K_per_kW": 3.5, "conductivity_at_300_K_with_part_of_the_scattering_W_per_m_K": {"the change of mass alone": 23.0, "the change of the bonds alone": 22.1}, "other_conductivities_W_per_m_K": {"across c, at 300 K": {"pure": 26.2, "with_defects": 24.1}, "along c, at 300 K": {"pure": 17.5, "with_defects": 16.6}, "at 200 K": {"pure": 41.0, "with_defects": 36.2}, "at 400 K": {"pure": 16.3, "with_defects": 15.4}, "at 600 K": {"pure": 10.2, "with_defects": 9.83}, "with boundaries that limit free paths to 20 nm, at 300 K": {"pure": 5.48, "with_defects": 5.1}, "with boundaries that limit free paths to 100 nm, at 300 K": {"pure": 9.81, "with_defects": 8.89}, "with boundaries that limit free paths to 1000 nm, at 300 K": {"pure": 16.0, "with_defects": 14.5}}, "below_which_half_of_the_heat_is_carried_by_relaxation_times_at_300_K": {"frequency_THz": {"pure": 1.6}, "free_path_nm": {"pure": 190}}, "mean_scattering_rates_of_phonons_at_300_K_per_ns": {"0.5 THz": {"by_the_defects": 0.013, "by_their_mass_alone": 0.00086, "by_their_bonds_alone": 0.012, "in_the_pure_crystal": 1.9}, "1 THz": {"by_the_defects": 0.19, "by_their_mass_alone": 0.015, "by_their_bonds_alone": 0.17, "in_the_pure_crystal": 8.4}, "1.5 THz": {"by_the_defects": 1.1, "by_their_mass_alone": 0.087, "by_their_bonds_alone": 0.86, "in_the_pure_crystal": 22}, "3 THz": {"by_the_defects": 28, "by_their_mass_alone": 3.7, "by_their_bonds_alone": 20, "in_the_pure_crystal": 120}, "4 THz": {"by_the_defects": 45, "by_their_mass_alone": 5.6, "by_their_bonds_alone": 40, "in_the_pure_crystal": 190}}}, "the_guest's_neighbours": [{"to": "6 O", "distance_Å": 2.26, "stretching_constant_eV_per_Å2": 4.9}], "In's_neighbours_in_the_pure_crystal": [{"to": "6 O", "distance_Å": 2.19, "stretching_constant_eV_per_Å2": 4.1}], "principal_stiffnesses_against_moving_that_atom_alone_eV_per_Å2": {"Ce": [11.2, 20.8, 20.8], "In in the pure crystal": [9.7, 18.4, 18.4]}}}, "structure": {"host": {"cell_in_Å": {"r²SCAN": {"a": 3.317, "c": 25.809}, "HSE06": {"a": 3.313, "c": 25.837}, "PBEsol": {"a": 3.317, "c": 25.791}}, "sites_in_r²SCAN": [["Zn", "3a", 0.0, 0.0, -0.0004], ["In", "3a", 0.0, 0.0, 0.2153], ["Ga", "3a", 0.0, 0.0, 0.4313], ["O", "3a", 0.0, 0.0, 0.0973], ["O", "3a", 0.0, 0.0, 0.3548], ["O", "3a", 0.0, 0.0, 0.507], ["O", "3a", 0.0, 0.0, 0.9232]], "starting_structure": "a calculated one from the Materials Project"}, "the_guest's_place_in_r²SCAN_as_fractions_of_the_cell": [0.0, 0.0, 0.213], "nearby_atoms_in_r²SCAN_in_Å_from_the_guest_with_x_along_a_and_y_in_the_plane_of_a_and_b": [["Ce", 0.0, 0.0, 0.0], ["O", -1.75, -1.01, -1.02], ["O", 0.0, 2.02, -1.02], ["O", 1.75, -1.01, -1.02], ["O", -1.7, 0.98, 1.13], ["O", 0.0, -1.97, 1.13], ["O", 1.7, 0.98, 1.13], ["O", 0.0, 0.0, -2.79], ["In", 1.69, -2.93, 0.07], ["In", 1.69, 2.93, 0.07], ["In", -1.69, 2.93, 0.07], ["In", 3.39, 0.0, 0.07], ["In", -3.39, 0.0, 0.07], ["In", -1.69, -2.93, 0.07]]}, "notes": {"on all the methods": ["These values are for this defect alone, spread at random, with no clusters or precipitates. The higher concentrations may be far more than the crystal can dissolve.", "A charged defect comes with free carriers or with other defects that balance its charge, and their own scattering is left out, as is any heat that carriers conduct. For a shallow dopant, the free carriers can scatter more than the dopant does.", "The charge's pull on the ions is included only within the supercell. In 16 tests in r²SCAN, carrying it on to 11 Å by Coulomb's law typically raised the added resistivity by about 10% (from −4 to +21%), so it's probably a little low here, unless other charges screen that pull. The rates at the lowest frequencies typically rose by half, and at most nearly threefold, while some others fell. In 56 more tests it moved the lowest resonance by over 10% in about a tenth, and at most by a factor of two.", "In r²SCAN the defect has less symmetry in the small supercell than in the large one. So where HSE06 and PBEsol split neighbours or stiffnesses that are alike in r²SCAN, that's probably their small supercell's doing.", "Spin–orbit coupling is left out.", "In r²SCAN, the added resistivity at 1e20 per cm³ changes by 0.17% without the finest mesh of wavevectors, by relaxation times, and by 9.9% if the second neighbours' own force constants come from the strain alone.", "The real material's atoms are disordered, which scatters phonons strongly. This ordered model conducts much better, so a defect lowers its conductivity by a larger share.", "The pure crystal's own force constants and scattering rates were calculated once beforehand, in 1,491 core-hours, which the runs below leave out.", "VASP prints its BRMIX warning once in a charged cell's first, rough run, since that starts from neutral atoms' density. That one is harmless."]}, "run_times": ["r²SCAN relaxation in VASP (63 atoms): 1,215 s on 16 vCPUs (AMD EPYC).", "r²SCAN force constants in VASP, 2 runs (63 atoms): 4,053 to 7,761 s each on 16 vCPUs (AMD EPYC, Intel Xeon).", "the change in the force constants, and the supercell's stability, 4 runs: 1 to 2 s each on 4 vCPUs (AMD EPYC, Intel Xeon).", "r²SCAN relaxation in VASP (175 atoms): 4,248 s on 32 vCPUs (AMD EPYC).", "r²SCAN force constants in VASP, 3 runs (175 atoms): 7,585 to 15,748 s each on 32 vCPUs (AMD EPYC, Intel Xeon).", "the change in the force constants, matched between the supercells, 3 runs: 1 to 2 s each on 4 vCPUs (Intel Xeon).", "the T-matrix, and the Boltzmann equation in phono3py, 3 runs: 219 to 278 s each on 16 vCPUs (AMD EPYC, Intel Xeon).", "the scattering's phase shifts, for any resonances, 3 runs: 64 to 124 s each on 16 vCPUs (AMD EPYC, Intel Xeon).", "HSE06 relaxation in VASP (63 atoms): 1,549 s on 16 vCPUs (AMD EPYC).", "HSE06 force constants in VASP, 3 runs (63 atoms): 1,795 to 2,771 s each on 16 vCPUs (AMD EPYC, Intel Xeon).", "PBEsol relaxation in VASP (63 atoms): 268 s on 16 vCPUs (Intel Xeon).", "PBEsol force constants in VASP (63 atoms): 2,322 s on 16 vCPUs (AMD EPYC)."]}